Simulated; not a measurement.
{"formula": "Ag4CdSi2S7", "space_group": "Cc", "property": "electronic permittivity and Born charges", "method": {"name": "HSE06 perturbation theory, with the ions held, on the structure from r²SCAN", "program": "dft", "known_error": "In our tests of HSE06 on 19 crystals without moments, the electronic permittivity was typically 2% from the measured one, and at worst 35% too low."}, "notes": ["The indices and the reflectance, at normal incidence, hold well below the gap and above the vibrations, and the polarisability is by Clausius and Mossotti's relation. A single permittivity is a mean over directions, and the single index and the reflectance follow from the mean electronic permittivity. The principal indices are listed lowest first, and the birefringence is their spread.", "Tensors have x along a and y in the plane of a and b, and a Born tensor is that of the atom at its site's listed position, with a row for each direction of the field. An element's sites are numbered in the structure's order.", "The structure's stability wasn't tested in HSE06.", "The remaining notes are on the crystal's structure and ground state.", "r²SCAN puts Cu's and Ag's filled d levels too high, so such a compound's gap is typically 0.6 to 1.1 eV too narrow, and can close."], "caution": "Some of these results are doubtful; see the notes after them.", "structure": {"cell": {"a": 17.219, "b": 6.712, "c": 10.566, "beta": 93.35}, "sites": [["Ag", "4a", 0, 0.1034, 0], ["Ag", "4a", 0.0675, 0.2875, 0.3618], ["Ag", "4a", 0.219, 0.3033, 0.077], ["Ag", "4a", 0.2705, 0.1688, 0.46], ["Cd", "4a", 0.426, 0.1659, 0.1719], ["Si", "4a", 0.1362, 0.1856, 0.7157], ["Si", "4a", 0.3457, 0.3276, 0.7883], ["S", "4a", 0.0475, 0.3237, 0.8185], ["S", "4a", 0.1088, 0.1121, 0.1717], ["S", "4a", 0.1591, 0.3472, 0.5535], ["S", "4a", 0.2416, 0.1769, 0.8528], ["S", "4a", 0.3173, 0.3661, 0.2633], ["S", "4a", 0.3861, 0.1952, 0.6218], ["S", "4a", 0.4312, 0.2795, 0.9381]], "relaxed_in": "r²SCAN", "starting_structure": "a guess, made by putting other elements into another crystal's structure, and relaxing or resizing it with learned potentials"}, "values": {"electronic_permittivity": 5.52, "refractive_index": 2.35, "principal_refractive_indices": [2.32, 2.335, 2.394], "birefringence": 0.075, "reflectance_below_the_gap": 0.162, "electronic_polarisability_Å3_per_formula_unit": 43.7, "electronic_permittivity_tensor": [[5.54, 0, 0.13], [0, 5.38, 0], [0.13, 0, 5.65]], "born_charges_e": [{"site": "Ag1", "mean": 1.11, "tensor": [[1.2, 0.03, -0.03], [0, 0.92, 0.06], [-0.06, 0.03, 1.22]]}, {"site": "Ag2", "mean": 1.09, "tensor": [[1.08, 0.01, 0.1], [0, 1.11, 0.02], [0.04, -0.04, 1.08]]}, {"site": "Ag3", "mean": 1.08, "tensor": [[0.99, 0.11, 0.01], [0.12, 1.16, 0.05], [-0.01, 0.05, 1.1]]}, {"site": "Ag4", "mean": 1.08, "tensor": [[1.02, 0.07, -0.04], [0.09, 1.03, 0.04], [-0.01, 0.03, 1.21]]}, {"site": "Cd", "mean": 2.34, "tensor": [[2.33, 0.05, 0.31], [-0.08, 2.39, 0.11], [0.06, -0.15, 2.3]]}, {"site": "Si1", "mean": 2.91, "tensor": [[3.11, -0.09, -0.1], [0.16, 2.71, 0.23], [-0.01, -0.08, 2.9]]}, {"site": "Si2", "mean": 2.98, "tensor": [[3.05, -0.02, 0.12], [-0.19, 2.96, 0.28], [0.34, -0.14, 2.92]]}, {"site": "S1", "mean": -1.86, "tensor": [[-2.46, 0.5, 0.26], [0.39, -1.53, -0.17], [0.3, -0.26, -1.57]]}, {"site": "S2", "mean": -1.67, "tensor": [[-1.4, 0.26, -0.1], [0.21, -2.29, 0.33], [-0.1, 0.25, -1.32]]}, {"site": "S3", "mean": -1.66, "tensor": [[-1.37, -0.22, 0.25], [-0.22, -1.47, 0.52], [0.26, 0.55, -2.15]]}, {"site": "S4", "mean": -1.81, "tensor": [[-2.7, -0.47, -0.33], [-0.55, -1.17, 0.17], [-0.4, 0.2, -1.57]]}, {"site": "S5", "mean": -1.82, "tensor": [[-1.43, -0.02, 0.03], [-0.09, -2.7, -0.21], [0.13, -0.39, -1.34]]}, {"site": "S6", "mean": -1.86, "tensor": [[-1.49, 0.36, 0.34], [0.31, -1.92, -0.38], [0.36, -0.55, -2.17]]}, {"site": "S7", "mean": -1.91, "tensor": [[-1.93, 0.09, -0.82], [0.06, -1.21, 0.21], [-0.91, 0.37, -2.6]]}]}, "ground_state": {"method": "r²SCAN", "program": "dft", "energy_above_hull_meV_per_atom": 5, "magnetic_order": "none"}, "notes_on_the_results": {"notes": ["Those differ slightly, which adds to the error of any difference between the runs, and can by itself fail a check.", "The field's first k-mesh was too coarse, so HSE06's response is from a finer one."]}, "run_times": {"this_property": ["HSE06 single point (28 atoms, 9 k-points): 82 s on 16 vCPUs (Intel Xeon).", "HSE06 DFPT permittivity and Born charges with their ground state (28 atoms, 9 k-points): 16 min on 32 vCPUs (Intel Xeon).", "r²SCAN DFPT permittivity and Born charges with their ground state (28 atoms, 9 k-points): 3.3 min on 16 vCPUs (Intel Xeon).", "r²SCAN DFPT permittivity and Born charges with their ground state (28 atoms, 24 k-points, further k-points of its own for the field's response): 2.7 min on 16 vCPUs (AMD EPYC).", "HSE06 DFPT permittivity and Born charges with their ground state (28 atoms, 30 k-points, further k-points of its own for the field's response): 9.2 min on 32 vCPUs (Intel Xeon).", "Together these used 15 vCPU-hours."]}}